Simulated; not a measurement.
{"formula": "Sr2NiIrAl4", "space_group": "Amm2", "property": "Bader charges", "method": {"name": "r²SCAN, with Bader's analysis of the density", "program": "our DFT code", "known_error": "In our tests on over 100 crystals, our DFT code's and VASP's mean charges of an element differed by 0.01 e in the median, and by about 0.3 e at most, in perchlorates, where our DFT code's match a calculation with all the electrons."}, "notes": ["Sites are numbered by element in the order of the structure's list, and are given only where an element's atoms differ by 0.05 e or more.", "A Bader charge is not an oxidation state: in a salt it's usually smaller, and in an alloy it also counts how the atoms share the space.", "Our own script averages the atoms' charges, and gives any maximum of the density on a bond between two like atoms of a non-metal or metalloid to those atoms.", "Electrons between the atoms, as in an electride, count as an atom's unless the density has a maximum there.", "The values leave out spin–orbit coupling."], "structure": {"cell": {"a": 7.237, "b": 4.162, "c": 11.439}, "sites": [["Sr", "2a", 0, 0, 0], ["Sr", "2b", 0.5, 0, 0.0922], ["Ni", "2a", 0, 0, 0.2645], ["Ir", "2b", 0.5, 0, 0.8244], ["Al", "4c", 0.182, 0, 0.7299], ["Al", "4c", 0.3068, 0, 0.3573]], "relaxed_in": "r²SCAN", "starting_structure": "a calculated one from the Open Quantum Materials Database"}, "values": {"mean_charges_e": {"Sr": 1.33, "Ni": -2.87, "Ir": -4.16, "Al": 1.09}, "charges_of_unlike_sites_e": {"Al1": 0.97, "Al2": 1.21}, "mean_basin_volumes_Å3": {"Sr": 20.4, "Ni": 29.4, "Ir": 40.7, "Al": 15.3}}, "ground_state": {"method": "r²SCAN", "program": "our DFT code", "energy_above_hull_meV_per_atom": 20, "magnetic_order": "none"}, "run_times": {"this_property": ["Our DFT code, r²SCAN single point with Bader charges (8 atoms, 540 k-points): 44 s on 4 vCPUs (AMD EPYC)."]}}